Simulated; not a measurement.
{"formula": "AgAuIn2O4", "space_group": "P-6m2", "property": "optical response and colour of a metal", "method": {"name": "r²SCAN", "program": "dft", "known_error": "In our tests on 21 metals, its reflectance near 633 nm missed the measured one by 4 percentage points in the median, but by 19 to 28 in copper, TiN and AuAl₂, and in an earlier test by 38 in VN."}, "notes": ["The spectrum is that of independent particles, without local fields or spin–orbit coupling. The free electrons' damping isn't calculated, but taken as 0.1 eV. The transitions between bands are smeared by 0.1 eV, and their lifetimes, which would smooth peaks and dips, are left out.", "A reflectance is a flat surface's at normal incidence, and the colour is that of its mirror reflection in daylight. They and ε are means over polarisations. The film is free-standing and has that mean ε, and the sunlight is AM1.5G. The sphere is far smaller than the wavelength, and a value for a range is a mean over photon energy.", "The remaining notes are on the crystal's structure and ground state.", "r²SCAN puts Cu's and Ag's filled d levels too high, so such a compound's gap is typically 0.8 to 1.5 eV too narrow, and can close."], "caution": "Some of these results are doubtful; see the notes after them.", "values": {"unscreened_plasma_energy_of_free_electrons_eV": null, "polarisation_of_plasmon_and_onset": "none, as they are those of the mean ε", "lowest_plasmon_eV": null, "interband_onset_eV": 3.08, "reflectance_percent": {"450 nm": 23, "550 nm": 20, "633 nm": 19, "650 nm": 18}, "permittivity_at_633_nm": {"ε1": 6.3, "ε2": 0.08}, "interband_ε2": {"0.5 eV": 0.0, "0.75 eV": 0.0, "1 eV": 0.0, "1.25 eV": 0.01, "1.5 eV": 0.05, "2 eV": 0.08, "3 eV": 0.79, "5 eV": 4.5}, "colour_CIELAB": {"L*": 51, "a*": 1, "b*": -5, "C*": 5}, "sunlight_absorbed_by_an_opaque_piece_percent": 81, "daylight_through_a_10_nm_film_percent": 90, "width_of_hyperbolic_range_eV": 0.0, "absorption_of_a_small_sphere_in_water_um2_per_um3": {"400 to 700 nm": 0.56, "700 to 1350 nm": 0.07}, "mean_interband_ε2_from_800_to_2500_nm": 0.01}, "structure": {"cell": {"a": 3.301, "c": 12.506}, "sites": [["Ag", "1a", 0, 0, 0], ["Au", "1d", "1/3", "2/3", 0.5], ["In", "2i", "2/3", "1/3", 0.2519], ["O", "2g", 0, 0, 0.1667], ["O", "2h", "1/3", "2/3", 0.336]], "relaxed_in": "r²SCAN", "starting_structure": "a calculated one from the Open Quantum Materials Database"}, "ground_state": {"method": "r²SCAN", "program": "dft", "energy_above_hull_meV_per_atom": 19, "magnetic_order": "none"}, "notes_on_the_results": {"notes": ["In this method it is a semimetal, whose few free carriers depend on how the Fermi level is smeared. Their plasma energy comes out about 0.3 eV (0.3 across c and 0.2 along c), which is too rough to count as a value, and the plasmon gets none either.", "Up to 8 eV, the mean ε₂ of the transitions between bands has a local peak of 10 at 4.1 eV. It first reaches 1 at 3.08 eV.", "At 633 nm, depending on the polarisation, it reflects 20% across c and 16% along c, a contrast of 4 points.", "The absorption of a small sphere of it in water has no strong, clear peak between 0.5 and 5 eV, but rises to 63 μm² per μm³ by 5 eV. The sphere's plasmon needs ε₁ near −3.5 and a small ε₂.", "From 4.50 eV to 5.11 eV, ε₁ is negative for one polarisation and positive for another. But to count as hyperbolic it has to be larger in size than ε₂ in both, and no such range is 0.05 eV wide. Within that stretch it comes nearest at 4.76 eV, where ε is −1.0 + 5.8i across c and 7.0 + 5.0i along c.", "The remaining notes are on the crystal's structure and ground state.", "Spin–orbit coupling takes the ground state's density of states at the Fermi level from 0.02 to 0.11 per eV per atom."]}, "run_times": {"this_property": ["r²SCAN single point with independent-particle optics (8 atoms, 676 k-points, 37 empty bands): 17 min on 4 vCPUs (AMD EPYC)."]}}